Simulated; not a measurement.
{"material": "amorphous SiO₂/largely crystalline HfO₂ with an oxide layer of 50% C and 50% Gd", "family": "dipole layers between amorphous silica and largely crystalline hafnia", "design": {"dopant": "Gd", "codopant": "C", "share": 50}, "added_cations_1e14_per_cm2": {"C": 3.63, "Gd": 3.63}, "method": "Learned potentials made this structure. NEP89 quenched the two films, and PET-MAD relaxed them, and then, with every mass set to 25 u, melted the middle of the stack at 5000 K, held it at 3200 K for 4.5 ps, cooled it to 1400 K in 9 ps and then to 100 K, and relaxed it. r²SCAN in VASP at 420 eV (PAW, Γ point, dipole correction) then relaxed it for up to 12 steps, towards 0.12 eV/Å. Atoms tagged 0 stayed where the potentials put them, and those tagged 2 moved as one body. A threshold shift is the vacuum step of a blank, which is the same stack with a layer of HfO₂, less this stack's. The learned potential is poor for open 4f shells, so it melted Y in place of Gd, and only the DFT relaxation tells the two apart. There Gd is trivalent, with its 4f electrons held in the core, so their levels are left out of the gap. In trials with C alone, no chain of bonds joined the silica to the hafnia in 12 of 16 cells. The shift of such a cell is that of two separate faces with the oxide between them, and not of a bonded gate stack. About half of the carbon was free CO₂. Our DFT code has no PAW file of Eu, Gd or Yb with 4f in the core, so VASP calculated these cells. The undoped ones are our DFT code's.", "check_against_measurements": "This method missed its check: for six elements, differences between mean shifts were 0.32 V off, where 0.25 was allowed and predicting no change gives 0.44. That supports a large change's direction, and not its size. The other quantities are unchecked. No measured shift was compared for C. Measured with Gd alone, in other stacks: about −0.35 V from a cap of unknown dose, though +0.11 V without the gate's silicon overlayer (Caraveo-Frescas et al., Applied Physics Letters, 2012).", "limits": "There is no silicon channel, gate metal or fixed charge, and the layer was put at the interface by hand. The potentials have no explicit long-range electrostatics. PET-MAD's energies favour large dipoles more than r²SCAN's do, so it probably exaggerates differences between layers. The slab's free faces can set its gap. The melt's height is fixed by an assumed volume for each oxide, which the added thickness mostly repeats.", "note": "This is one small glass. Its step scatters from glass to glass by 0.6 to 1.2 V, depending on the layer, so only the mean of many is a prediction. A state's shares are of its weight inside VASP's PAW spheres, and another division would give other shares.", "zero_of_the_shifts": "The blank only adds HfO₂ to HfO₂, which should shift nothing, yet its vacuum step lies 0.26 ± 0.05 V from that of the stack with no layer, for an unknown cause. So the zero of these shifts is unsure by about that much, and those from the blank were mostly more negative than the measured ones.", "threshold_shift_of_all_cells_V": {"mean": -0.53, "standard_error": 0.09, "cells": 125, "mean_from_the_stack_with_no_layer": -0.276}, "r2SCAN": {"vacuum_step_hafnia_less_silica_eV": -0.403, "slab_gap_eV": 3.93, "highest_filled_state_shares": {"O": 0.95, "Si": 0.0, "Hf": 0.05, "Gd": 0.0, "C": 0.0}, "lowest_empty_state_shares": {"O": 0.23, "Si": 0.0, "Hf": 0.45, "Gd": 0.14, "C": 0.18}, "threshold_shift_V": -0.966, "largest_force_left_eV_per_angstrom": 0.162, "dopants": {"C": {"effective_coordination_number": 2.43, "oxygen_bond_angstrom": 1.224, "share_of_its_oxygens_on_Si": 0.0, "share_of_its_oxygens_on_Hf": 0.5}, "Gd": {"effective_coordination_number": 4.64, "oxygen_bond_angstrom": 2.256, "share_of_its_oxygens_on_Si": 0.55, "share_of_its_oxygens_on_Hf": 0.45}}, "Si_O_Si_bridges": 45, "oxygens_on_one_Si": 7, "O_O_bonds": 0}, "structure_from_the_learned_potentials": {"cell_angstrom": [10.5, 10.5, 30.0], "elements": "O O Si O O O O Si Si O O Si O O O Si O O Si Si Si O O Si O O O Si O O Si Si O O O O O Si Si O O O Si Si O O Si O O Si O O O O O O O O O Si O Si Si O O O O Si Si O O Si Hf O O O Hf Hf O O O Hf O Hf O Hf Hf O O Hf Hf O O O O Hf O O O O Hf Hf O Hf Hf O O O O O O O O O Hf Hf Hf Hf O O O O O Hf O O Hf O O O O Hf O O O Hf Hf O O O Hf O O O Gd O O C Gd O O O O O O O O C Gd C C Gd O O O O", "tags": "1000101110101100011011011111001100111011010100010001010111100101000010001122121211112122222221222112121221121122111212221221111111121222112212211111111111111111111111", "positions_angstrom": [[9.612, 0.83, 11.401], [0.514, 7.755, 8.144], [7.578, 5.099, 6.182], [5.448, 2.96, 7.536], [4.903, 9.263, 9.69], [6.96, 9.418, 5.965], [2.97, 6.627, 13.103], [8.168, 4.1, 12.573], [3.269, 9.298, 10.015], [1.35, 4.02, 5.598], [2.752, 8.023, 10.85], [0.034, 3.964, 6.582], [9.89, 9.011, 10.29], [8.204, 8.74, 13.153], [3.249, 5.728, 5.828], [6.077, 6.374, 8.436], [7.47, 6.648, 5.608], [0.576, 6.824, 12.021], [9.164, 10.417, 10.14], [3.808, 7.034, 6.592], [3.839, 1.365, 10.564], [7.032, 3.926, 11.367], [5.039, 7.69, 5.763], [9.921, 1.422, 12.847], [2.567, 4.045, 13.385], [7.552, 9.954, 10.406], [3.097, 2.518, 11.401], [5.687, 4.67, 10.825], [6.71, 7.757, 7.869], [0.316, 5.029, 7.774], [6.106, 10.403, 9.775], [3.743, 5.219, 13.332], [4.504, 6.445, 7.966], [2.979, 3.756, 7.669], [8.938, 2.697, 12.993], [4.732, 5.034, 12.056], [0.787, 3.935, 11.453], [4.164, 3.02, 8.493], [0.257, 5.442, 11.091], [1.67, 8.87, 13.22], [4.05, 3.232, 5.345], [1.562, 5.753, 9.943], [5.555, 2.891, 5.93], [2.013, 7.64, 12.271], [9.461, 0.794, 8.776], [3.743, 1.508, 8.902], [9.966, 0.881, 7.247], [3.051, 0.046, 11.019], [0.534, 10.145, 6.934], [2.902, 4.169, 6.078], [2.411, 9.718, 8.673], [6.172, 6.073, 10.041], [6.595, 4.036, 5.418], [3.648, 9.761, 15.323], [0.008, 2.388, 6.97], [9.695, 0.3, 14.115], [9.806, 8.193, 15.183], [4.981, 2.812, 18.955], [4.534, 5.15, 14.698], [0.559, 6.25, 8.785], [9.084, 4.483, 6.016], [8.826, 9.352, 14.471], [1.488, 8.949, 7.588], [4.773, 3.828, 9.776], [8.576, 0.774, 6.436], [6.12, 1.372, 5.755], [6.996, 5.216, 7.717], [7.029, 0.372, 6.691], [1.86, 3.081, 12.293], [2.605, 8.134, 6.702], [6.599, 0.377, 8.315], [6.583, 7.89, 6.245], [9.294, 4.823, 18.766], [2.933, 9.148, 21.046], [6.551, 5.686, 24.647], [1.632, 0.438, 22.841], [1.981, 3.751, 20.494], [2.743, 9.185, 23.123], [0.43, 2.485, 20.55], [9.408, 3.937, 22.642], [5.454, 1.086, 10.724], [8.464, 7.554, 16.863], [8.121, 9.131, 20.946], [9.685, 1.046, 20.616], [4.108, 2.188, 24.611], [1.406, 9.505, 18.572], [0.156, 0.435, 24.228], [4.162, 0.439, 22.647], [9.357, 2.188, 24.602], [2.746, 2.188, 23.131], [7.993, 5.686, 23.119], [9.356, 5.691, 24.598], [6.552, 9.181, 24.647], [3.038, 2.113, 20.983], [1.3, 2.186, 24.655], [5.407, 0.433, 24.232], [4.159, 3.935, 22.648], [1.122, 7.554, 19.533], [8.397, 0.579, 18.923], [6.878, 3.934, 22.84], [1.861, 6.324, 18.191], [5.406, 7.433, 24.225], [0.53, 10.481, 17.023], [5.406, 3.934, 24.233], [7.994, 2.185, 23.124], [5.726, 6.387, 20.335], [2.747, 5.639, 20.993], [1.629, 3.936, 22.841], [3.79, 6.724, 18.576], [6.001, 0.808, 19.886], [9.406, 7.435, 22.636], [6.879, 0.435, 22.837], [8.056, 2.224, 20.971], [8.051, 9.701, 15.868], [5.932, 6.104, 18.426], [0.154, 3.936, 24.23], [6.966, 9.536, 19.308], [2.743, 5.688, 23.125], [1.298, 5.689, 24.649], [9.41, 0.44, 22.64], [5.212, 9.003, 20.124], [4.157, 7.434, 22.641], [6.551, 2.182, 24.651], [4.067, 0.319, 20.431], [7.194, 4.485, 18.989], [9.131, 2.873, 18.264], [7.135, 2.425, 19.185], [2.966, 0.093, 18.79], [9.049, 6.064, 20.322], [1.744, 8.008, 17.063], [9.066, 8.426, 18.564], [0.154, 7.436, 24.222], [4.876, 4.484, 17.489], [1.625, 7.436, 22.83], [4.109, 9.184, 24.597], [7.993, 9.185, 23.117], [4.029, 7.363, 20.576], [0.824, 4.756, 19.082], [6.877, 7.435, 22.83], [1.3, 9.183, 24.647], [9.728, 7.893, 20.437], [9.358, 9.187, 24.592], [4.107, 5.689, 24.602], [5.232, 1.912, 15.709], [8.836, 7.609, 11.431], [5.283, 9.993, 13.7], [0.988, 1.882, 13.0], [4.322, 3.708, 18.381], [6.2, 4.192, 15.544], [0.213, 9.881, 20.156], [0.544, 3.18, 15.679], [9.842, 6.112, 17.355], [7.198, 5.95, 16.675], [7.026, 2.159, 16.971], [9.749, 6.123, 9.848], [7.458, 4.56, 13.912], [5.821, 0.266, 17.165], [4.481, 9.893, 14.514], [1.286, 9.168, 15.28], [1.207, 4.092, 15.902], [5.939, 1.362, 16.6], [9.12, 1.044, 16.925], [1.855, 5.018, 16.169], [3.087, 3.927, 18.647], [9.226, 5.244, 12.03], [6.667, 7.972, 18.011]]}, "structure_after_r2SCAN": {"cell_angstrom": [10.5, 10.5, 30.0], "elements": "O O Si O O O O Si Si O O Si O O O Si O O Si Si Si O O Si O O O Si O O Si Si O O O O O Si Si O O O Si Si O O Si O O Si O O O O O O O O O Si O Si Si O O O O Si Si O O Si Hf O O O Hf Hf O O O Hf O Hf O Hf Hf O O Hf Hf O O O O Hf O O O O Hf Hf O Hf Hf O O O O O O O O O Hf Hf Hf Hf O O O O O Hf O O Hf O O O O Hf O O O Hf Hf O O O Hf O O O Gd O O C Gd O O O O O O O O C Gd C C Gd O O O O", "tags": "1000101110101100011011011111001100111011010100010001010111100101000010001122121211112122222221222112121221121122111212221221111111121222112212211111111111111111111111", "positions_angstrom": [[9.556, 1.026, 11.342], [0.514, 7.755, 8.144], [7.578, 5.099, 6.182], [5.448, 2.96, 7.536], [4.908, 9.289, 9.719], [6.96, 9.418, 5.965], [2.896, 6.706, 13.027], [8.155, 4.25, 12.554], [3.265, 9.336, 10.021], [1.35, 4.02, 5.598], [2.704, 8.082, 10.833], [0.034, 3.964, 6.582], [9.936, 9.111, 10.374], [8.181, 9.011, 13.094], [3.249, 5.728, 5.828], [6.077, 6.374, 8.436], [7.47, 6.648, 5.608], [0.521, 6.948, 12.0], [9.17, 10.487, 10.164], [3.808, 7.034, 6.592], [3.847, 1.407, 10.571], [7.01, 3.983, 11.384], [5.039, 7.69, 5.763], [9.933, 1.627, 12.768], [2.615, 4.124, 13.376], [7.566, 9.971, 10.399], [3.099, 2.584, 11.37], [5.668, 4.712, 10.819], [6.71, 7.757, 7.869], [0.316, 5.029, 7.774], [6.11, 10.427, 9.785], [3.72, 5.352, 13.289], [4.504, 6.445, 7.966], [2.979, 3.756, 7.669], [8.952, 2.882, 12.994], [4.699, 5.123, 12.011], [0.787, 4.053, 11.476], [4.164, 3.02, 8.493], [0.234, 5.552, 11.095], [1.66, 9.008, 13.194], [4.05, 3.232, 5.345], [1.567, 5.81, 9.951], [5.555, 2.891, 5.93], [1.955, 7.758, 12.261], [9.461, 0.794, 8.776], [3.743, 1.508, 8.902], [9.966, 0.881, 7.247], [3.06, 0.091, 11.021], [0.534, 10.145, 6.934], [2.902, 4.169, 6.078], [2.411, 9.718, 8.673], [6.176, 6.101, 10.034], [6.595, 4.036, 5.418], [3.524, 10.512, 15.168], [0.008, 2.388, 6.97], [9.731, 0.55, 14.022], [9.741, 8.632, 15.185], [4.864, 3.544, 18.77], [4.515, 5.427, 14.636], [0.559, 6.25, 8.785], [9.084, 4.483, 6.016], [8.763, 9.711, 14.389], [1.488, 8.949, 7.588], [4.788, 3.841, 9.763], [8.576, 0.774, 6.436], [6.12, 1.372, 5.755], [6.996, 5.216, 7.717], [7.029, 0.372, 6.691], [1.896, 3.2, 12.272], [2.605, 8.134, 6.702], [6.599, 0.377, 8.315], [6.583, 7.89, 6.245], [9.207, 5.52, 18.812], [2.882, 9.998, 20.808], [6.554, 6.557, 24.439], [1.635, 1.309, 22.633], [1.893, 4.552, 20.395], [2.746, 10.056, 22.915], [0.39, 3.231, 20.384], [9.412, 4.807, 22.435], [5.466, 1.126, 10.717], [8.293, 8.225, 16.784], [8.112, 10.029, 20.776], [9.631, 1.793, 20.427], [4.111, 3.059, 24.403], [1.459, 10.236, 18.486], [0.159, 1.305, 24.02], [4.165, 1.309, 22.439], [9.36, 3.058, 24.394], [2.749, 3.058, 22.924], [7.996, 6.556, 22.911], [9.358, 6.561, 24.39], [6.555, 10.052, 24.44], [3.013, 2.956, 20.803], [1.302, 3.057, 24.447], [5.41, 1.303, 24.024], [4.162, 4.806, 22.44], [1.011, 8.312, 19.425], [8.356, 1.351, 18.756], [6.881, 4.804, 22.632], [1.873, 7.034, 18.219], [5.409, 8.303, 24.018], [0.499, 11.111, 16.941], [5.41, 4.804, 24.025], [7.997, 3.055, 22.917], [5.697, 7.166, 20.184], [2.695, 6.498, 20.761], [1.632, 4.806, 22.634], [3.784, 7.551, 18.45], [5.974, 1.61, 19.709], [9.409, 8.305, 22.428], [6.882, 1.305, 22.63], [8.052, 3.071, 20.759], [7.941, 10.191, 15.707], [5.818, 6.854, 18.278], [0.157, 4.806, 24.023], [6.918, 10.316, 19.099], [2.746, 6.558, 22.917], [1.301, 6.559, 24.441], [9.413, 1.31, 22.432], [5.204, 9.845, 20.008], [4.16, 8.304, 22.433], [6.554, 3.053, 24.444], [4.042, 1.173, 20.238], [7.099, 5.225, 18.764], [9.055, 3.626, 18.073], [7.079, 3.176, 19.015], [2.959, 0.935, 18.601], [8.892, 6.858, 20.285], [1.746, 8.665, 17.018], [8.887, 9.191, 18.448], [0.157, 8.306, 24.015], [4.736, 5.259, 17.357], [1.628, 8.307, 22.623], [4.112, 10.054, 24.39], [7.996, 10.055, 22.909], [4.063, 8.214, 20.415], [0.728, 5.535, 19.026], [6.88, 8.306, 22.622], [1.303, 10.053, 24.44], [9.632, 8.688, 20.262], [9.361, 10.057, 24.385], [4.11, 6.559, 24.395], [5.149, 2.351, 15.64], [8.749, 7.72, 11.443], [5.378, 10.674, 13.755], [1.011, 2.002, 12.956], [4.204, 4.477, 18.248], [6.258, 4.761, 15.585], [0.167, 10.656, 19.952], [0.358, 3.775, 15.682], [9.545, 6.757, 17.371], [6.962, 6.728, 16.443], [6.946, 2.758, 16.858], [9.744, 6.179, 9.818], [7.49, 4.813, 13.868], [5.883, 0.786, 17.133], [4.471, 10.626, 14.476], [1.211, 9.703, 15.179], [0.966, 4.735, 15.934], [5.904, 1.884, 16.527], [9.141, 1.758, 16.772], [1.585, 5.698, 16.178], [2.981, 4.748, 18.56], [9.208, 5.36, 11.979], [6.554, 8.684, 17.913]]}, "run_times": ["melt and quench of 2 cells with the learned potential PET-MAD, 64 runs (166 atoms): 3,452 to 7,091 s each on 4 vCPUs (AMD EPYC).", "r²SCAN relaxation in VASP, 126 runs (166 atoms): 1,033 to 8,499 s each on 16 vCPUs (AMD EPYC, Intel Xeon).", "HSE06 single point in VASP, 4 runs (166 atoms): 1,476 to 3,916 s each on 16 vCPUs (AMD EPYC)."]}